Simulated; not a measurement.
{"formula": "HfTiPd", "space_group": "P4/nmm", "property": "plasma frequency and Fermi velocity", "method": {"name": "r²SCAN", "program": "The DFT code and BoltzTraP2 26.3.1", "known_error": "In our tests on 28 metals, its plasma frequencies missed the measured ones by 13% in the median and were mostly too high, most of all in the magnets Fe and FeSn, at 1.7 and 2.6 times the measured."}, "notes": ["BoltzTraP2 interpolated the bands from 198 irreducible k-points. The sums over the Fermi surface are at 300 K, without spin–orbit coupling. The plasma frequency is Drude's, unscreened. All electrons are taken to have one mean free path λ, which isn't calculated. Correlations that make electrons heavier are left out."], "values": {"plasma_frequency_eV": 4.27, "rms_fermi_velocity_1e5_m_per_s": 4.55, "resistivity_times_mean_free_path_1e-16_ohm_m2": 12.8, "lowest_plasma_frequency_eV": 3.45, "highest_plasma_frequency_eV": 4.62, "resistivity_times_mean_free_path_along_best_axis_1e-16_ohm_m2": 11.2, "resistivity_times_mean_free_path_along_worst_axis_1e-16_ohm_m2": 18.0}, "structure": {"origin_choice": 2, "cell": {"a": 3.182, "c": 10.43}, "sites": [["Hf", "2c", 0.25, 0.25, 0.0989], ["Ti", "2c", 0.25, 0.25, 0.4203], ["Pd", "2c", 0.25, 0.25, 0.7282]], "relaxed_in": "r²SCAN", "starting_structure": "a calculated one from the Open Quantum Materials Database"}, "ground_state": {"method": "r²SCAN", "program": "dft", "energy_above_hull_meV_per_atom": 13, "magnetic_order": "none"}, "notes_on_the_results": {"notes": ["The plasma frequency is 4.62 eV in the ab plane and 3.45 along c, with a root mean square of 4.27. On their own k-mesh, these sums have 0.59 states per eV and atom at the Fermi level.", "The resistivity times λ is 11.2 × 10⁻¹⁶ Ω m² in the ab plane and 18.0 along c, with a harmonic mean of 12.8."]}, "run_times": {"this_property": ["r²SCAN single point with band energies, 3 runs (6 atoms, 432 k-points): from 13 s (bands at 84 k-points) to 27 s (bands at 320 k-points) on 4 vCPUs (AMD EPYC), summing to 64 s.", "BoltzTraP2, band interpolation and Boltzmann transport, 2 runs (6 atoms, 5 bands): 4 s (84 irreducible k-points) and 4 s (198 irreducible k-points) on 4 vCPUs (Intel Xeon).", "Together these used 4.8 vCPU-minutes."]}}